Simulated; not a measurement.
{"formula": "Ba2HfSe3S", "space_group": "Immm", "property": "lattice thermal conductivity", "of": {"temperature_K": 300}, "method": {"name": "harmonic phonons by finite displacements in r²SCAN+rVV10", "program": "Our DFT code for the forces and phonopy 4.13 for the interpolation, with our own scripts for the force constants and sums", "known_error": "In our tests of r²SCAN, 11 of 136 crystals with a measured structure had an imaginary mode, and in 7 crystals whose lowest mode was at 20i to 73i cm⁻¹, VASP's lay within 9 cm⁻¹ of it."}, "notes": ["Wavevectors q are in the reciprocal axes of the conventional cell.", "The values leave out spin–orbit coupling."], "caution": "The crystal's structure or ground state is in some doubt; see the notes after the results.", "values": {"conductivity_W_per_m_K": null}, "structure": {"cell": {"a": 4.93, "b": 5.135, "c": 16.386}, "sites": [["Ba", "4i", 0, 0, 0.3592], ["Hf", "2a", 0, 0, 0], ["Se", "2d", 0.5, 0, 0.5], ["Se", "4i", 0, 0, 0.1641], ["S", "2b", 0, 0.5, 0.5]], "relaxed_in": "r²SCAN+rVV10", "starting_structure": "a calculated one from the Alexandria database"}, "ground_state": {"method": "r²SCAN+rVV10", "program": "our DFT code", "energy_above_hull_meV_per_atom": 24, "magnetic_order": "none"}, "notes_on_the_results": {"notes": ["No conductivity was calculated, since the Boltzmann equation needs every phonon to be real.", "There are imaginary modes at 2 of the 6 wavevectors that were calculated. The lowest calculated mode is 11i cm⁻¹ at q = (1/2, 1/2, 1/2). It has 60% of its kinetic energy on Se, 27% on S and 11% on Ba. So the crystal would probably distort at 0 K, unless zero-point motion prevents it. Heat can make such a structure stable, which harmonic phonons can't show.", "The remaining notes are on the crystal's structure and ground state.", "At its size, the gap in r²SCAN+rVV10 is typically 20 to 40% too narrow, by our tests, and can be under half the real one."]}, "run_times": {"this_property": ["Our DFT code, r²SCAN+rVV10 single point (7 atoms, 288 k-points): 27 s on 4 vCPUs (AMD EPYC).", "Our DFT code, r²SCAN+rVV10 single point, 40 runs: from 15 s (7 atoms, 288 k-points) to 61 s (14 atoms, 144 k-points) on 16 vCPUs, summing to 20 min.", "Our DFT code, r²SCAN DFPT permittivity and Born charges with their ground state (7 atoms, 144 k-points, 576-point k-mesh for the density and further k-points of its own for the field's response): 47 s on 16 vCPUs (AMD EPYC).", "phonopy, phonon spectrum and thermal properties from given force constants (7 atoms): 3 s on 4 vCPUs (AMD EPYC).", "phonopy, phonon density of states from given force constants (7 atoms): 2 s on 4 vCPUs (AMD EPYC).", "Together these used 5.7 vCPU-hours."]}}